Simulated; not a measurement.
{"formula": "C18H18CuN8O16", "space_group": "P-1", "property": "effective masses", "method": {"name": "r²SCAN+rVV10 without spin–orbit coupling or phonons, as the bare bands' conductivity masses, averaged over each edge's carriers at 300 K", "program": "The DFT code and BoltzTraP2 26.3.1"}, "notes": ["A carrier's mass is the harmonic mean over directions.", "The distance to the next band is the least at one k-point, among the states within 0.1 eV of the edge.", "A density-of-states mass is that of one band with both spins which would hold as many carriers.", "The moments are held in their order, which a real crystal may have lost at 300 K. Another order, even of nearly the same energy, can halve or double a heavy mass.", "Values are capped at 50 mₑ. A heavier mass is only rough, and the interpolation's noise can make it far too light.", "Coordinates of k are in the reciprocal axes of the conventional cell.", "The remaining notes are on the crystal's structure and ground state.", "Without a U, the gap in r²SCAN+rVV10 of a compound with moments on an open d shell can be several times too narrow.", "r²SCAN+rVV10 can choose the wrong magnetic order, or give one to a crystal that really has none."], "caution": "Some of these results are doubtful; see the notes after them.", "structure": {"cell": {"a": 7.924, "b": 8.18, "c": 9.373, "alpha": 74.74, "beta": 91.36, "gamma": 87.44}, "sites": [["Cu", "1a", 0, 0, 0], ["C", "2i", 0.0572, 0.2825, 0.7502], ["C", "2i", 0.109, 0.1897, 0.6461], ["C", "2i", 0.1092, 0.4541, 0.7129], ["C", "2i", 0.2052, 0.524, 0.5954], ["C", "2i", 0.207, 0.2577, 0.527], ["C", "2i", 0.2536, 0.4236, 0.5023], ["C", "2i", 0.3338, 0.856, 0.9929], ["C", "2i", 0.4043, 0.3065, 0.0054], ["C", "2i", 0.4861, 0.0522, 0.2136], ["O", "2i", 0.019, 0.7742, 0.1311], ["O", "2i", 0.0553, 0.0349, 0.2546], ["O", "2i", 0.0854, 0.4318, 0.1582], ["O", "2i", 0.1409, 0.929, 0.5982], ["O", "2i", 0.1763, 0.6344, 0.8536], ["O", "2i", 0.2291, 0.9785, 0.9383], ["O", "2i", 0.3781, 0.648, 0.3489], ["O", "2i", 0.4302, 0.3969, 0.3184], ["N", "2i", 0.0624, 0.0169, 0.6648], ["N", "2i", 0.0631, 0.5598, 0.8111], ["N", "2i", 0.3597, 0.4936, 0.3814], ["N", "2i", 0.4765, 0.8357, 0.9296], ["H", "2i", 0.2442, 0.6527, 0.577], ["H", "2i", 0.2439, 0.1823, 0.4528], ["H", "2i", 0.3111, 0.7626, 0.0965], ["H", "2i", 0.2791, 0.2588, -0.0022], ["H", "2i", 0.3496, 0.0481, 0.2225], ["H", "2i", 0.3981, 0.3935, 0.0754], ["H", "2i", 0.4441, 0.3723, 0.8957], ["H", "2i", 0.459, 0.0747, 0.7769], ["H", "2i", 0.4611, 0.8997, 0.6976]], "relaxed_in": "r²SCAN+rVV10", "starting_structure": "a measured one from the Crystallography Open Database"}, "values": {"electron_mass_mₑ": 24, "electron_masses_by_direction_mₑ": {"along [01−1]": 8.5, "at 15° from [1−1−1]": "over 50", "at 19° from [111]": "over 50"}, "electron_density_of_states_mass_mₑ": 9.6, "effective_density_of_conduction_states_at_300_K_per_cm3": 7.4e+20, "conduction_bottom_at": "zone-boundary point k = (0.5, 0, 0)", "distance_to_the_next_conduction_band_of_its_spin_eV": 0.29, "distance_to_the_conduction_bottom_of_the_other_spin_eV": 0.3, "hole_mass_mₑ": 5.9, "hole_masses_by_direction_mₑ": {"at 9° from [11−1]": 2.6, "at 27° from the normal to the bc plane": 11, "at 8° from [011]": 29}, "hole_density_of_states_mass_mₑ": 3.2, "effective_density_of_valence_states_at_300_K_per_cm3": 1.4e+20, "valence_top_at": "Γ", "distance_to_the_next_valence_band_of_its_spin_eV": 0.29, "distance_to_the_valence_top_of_the_other_spin_eV": 0.21}, "ground_state": {"method": "r²SCAN+rVV10", "program": "dft", "energy_above_hull_meV_per_atom": 515, "magnetic_order": "ferromagnetic", "kind_of_order_is_decided_in_this_method": false}, "notes_on_the_results": {"notes": ["Electrons, whose edge lies at the zone-boundary point k = (0.5, 0, 0): 8.53 mₑ along [01−1], 210 at 15° from [1−1−1] and 850 at 19° from [111], with a harmonic mean of 24.4. Their density-of-states mass, that of one band with both spins which would hold as many carriers as all their valleys do, is 9.57 mₑ. At the edge's own wavevector, the next band of its spin lies 0.30 eV higher. Among the states within 0.1 eV of the edge, that vertical distance falls to about 0.29 eV. The other spin's edge lies about 0.30 eV higher.", "The gap of these bands, 1.68 eV, is well under HSE06's, 2.98, but HSE06 can overstate the gaps of such compounds, so either may be the nearer.", "The remaining notes are on the crystal's structure and ground state.", "Its volume ends 8% smaller than in the measured structure from which it began. The calculation leaves out thermal and zero-point expansion.", "The magnetic order is undecided, since the lowest states are too close to rank with confidence. The spins lie 7.9 Å or more apart and hardly couple, so they would be paramagnetic at all but the lowest temperatures."], "on_the_method": {"known_error": "We have no test on magnets or on crystals of molecules or on bands as narrow as its electrons' and holes', whose masses depend strongly on the functional, and whose real carriers often hop as small polarons."}}, "run_times": {"this_property": ["r²SCAN+rVV10 single point with band energies, 6 runs (61 atoms, 80 k-points, spin-polarised): from 93 s (bands at 1 k-point) to 6.0 min (bands at 320 k-points) on 16 vCPUs (Intel Xeon), summing to 21 min.", "BoltzTraP2, band interpolation and Boltzmann transport (61 atoms, 12 bands, 444 irreducible k-points): 7 s on 4 vCPUs (AMD EPYC).", "Together these used 5.6 vCPU-hours."]}}